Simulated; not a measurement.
{"formula": "LaSnSbO6", "space_group": "P312", "property": "band gap", "method": {"name": "HSE06, without phonons or spin–orbit coupling, but for the values that name the coupling", "program": "dft"}, "notes": ["HSE06's band edges were sought on its k-mesh, at points where the ground state's bands lie at or near their edges, and where its own levels pointed to a narrower gap. So a place that symmetry doesn't fix is usually taken from those bands, and is only rough.", "The change that spin–orbit coupling makes to the gap is from HSE06 made self-consistent with it.", "Coordinates of k are in the reciprocal axes of the conventional cell."], "values": {"band_gap_eV": 5.04, "gap_type": "indirect", "valence_top_at": "near k = (0.25, 0, 0)", "conduction_bottom_at": "Γ", "least_direct_gap_eV": 5.18, "least_direct_gap_at": "Γ", "band_gap_with_spin_orbit_eV": 5.03, "least_direct_gap_with_spin_orbit_eV": 5.15}, "structure": {"cell": {"a": 5.343, "c": 5.206}, "sites": [["La", "1a", 0, 0, 0], ["Sn", "1d", "1/3", "2/3", 0.5], ["Sb", "1f", "2/3", "1/3", 0.5], ["O", "6l", 0.3731, 0.0105, 0.2858]], "relaxed_in": "r²SCAN", "starting_structure": "a calculated one, made by putting other elements into a structure from the Materials Project or the Crystallography Open Database and relaxing it with the learned potential PET-OMat"}, "ground_state": {"method": "r²SCAN", "program": "dft", "energy_above_hull_meV_per_atom": 0, "band_gap_eV": 4.0, "band_gap_with_spin_orbit_eV": 4.0, "magnetic_order": "none"}, "notes_on_the_results": {"on_the_method": {"known_error": "In our tests on crystals other than halides to which it gave 4 to 6 eV, HSE06 missed 14 measured band gaps by 0.4 eV on average, nearly always too narrow, and 28 edges of absorption by as much, either way."}}, "run_times": {"this_property": ["HSE06 single point with band energies, 2 runs (9 atoms, bands at 1 k-point): 14 s (36 k-points) and 15 s (4×4×4 k-mesh) on 16 vCPUs.", "HSE06+SOC single point with band energies (9 atoms, 36 k-points, bands at 1 k-point): 2.5 min on 16 vCPUs (Intel Xeon).", "Together these used 47 vCPU-minutes."]}}